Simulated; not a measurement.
{"formula": "NaPaBr4", "space_group": "C2/m", "property": "refractive index and optical absorption", "method": {"name": "r²SCAN+rVV10 by independent particles, moved to HSE06's gap, without excitons, local fields, phonons or spin–orbit coupling", "program": "dft", "known_error": "We have no test on magnets, and in our tests on 54 other crystals with direct gaps over 1.2 eV, it missed the refractive index measured below the gap by 3% on average."}, "notes": ["In a magnet one shift for all transitions is crude, and those within an ion's own shell, which colour many such crystals, are missing. Local fields would lower the index and the absorption most for light polarised perpendicular to its layers. In our tests on four layered semiconductors, that index less the one within the layers was 0.2 to 0.6 too high, so a large birefringence may be half the real one, and a small one many times too small or of the wrong sign. With Pa, spin–orbit coupling could lower the edge by anything from almost nothing to about 1.2 eV, and no value from this spectrum is corrected for that. If p, d or f levels of Pa form a band edge, spin–orbit coupling mixes them, which can brighten a weak or forbidden transition, though not one that parity forbids, and can shrink the spread between polarisations. r²SCAN+rVV10 misplaces the f levels of Pa, so the transitions from or to them are unreliable.", "Spin–orbit coupling, which is left out, splits a partly filled f shell, and may change the gap and this spectrum markedly.", "The onsets share the error of HSE06's gap. We have no test on such magnets, and in our tests on four magnetic dioxides of actinides HSE06 missed the measured gap by 0.3 eV on average.", "Coordinates of k are in the reciprocal axes of the conventional cell.", "The remaining notes are on the crystal's structure and ground state.", "Few compounds of Pa have been made, so a missing competing phase is likelier than usual.", "A partly filled 5f shell has several states in r²SCAN, and a calculation can end in one that is up to 0.1 eV per atom above the lowest, with another gap and another ranking of the magnetic orders.", "r²SCAN puts the filled 5f levels of protactinium too high and the empty ones too low, so the real gap may be much wider than r²SCAN's, as it was by 1.5 to 2 eV in our tests of three dioxides.", "With spin–orbit coupling a gap in r²SCAN+rVV10 is usually too narrow, so it needn't be nearer the real one than the gap without.", "r²SCAN+rVV10 can choose the wrong magnetic order, or give one to a crystal that really has none."], "caution": "Some of these results are doubtful; see the notes after them.", "structure": {"cell": {"a": 14.608, "b": 3.92, "c": 7.5, "beta": 117.72}, "sites": [["Na", "2a", 0, 0, 0], ["Pa", "2d", 0, 0.5, 0.5], ["Br", "4i", 0.1354, 0, 0.7964], ["Br", "4i", 0.3763, 0, 0.7017]], "relaxed_in": "r²SCAN+rVV10", "starting_structure": "a calculated one from the Alexandria database"}, "values": {"refractive_index_at_long_wavelengths": 2.16, "electronic_permittivity": 4.67, "refractive_index_at_589_nm": 1.81, "refractive_index_at_589_nm_by_polarisation": {"along b": 1.44, "at 52° from a": 1.95, "at 25° from c": 1.99}, "birefringence_at_long_wavelengths": 0.593, "birefringence_at_589_nm": 0.555, "abbe_number": null, "onset_of_direct_absorption_at_1_per_μm_eV": 1.12, "onset_above_band_gap_eV": 0.02, "onset_of_direct_absorption_at_10_per_μm_eV": 1.67, "direct_absorption_at_589_nm_per_μm": 0.58, "efficiency_of_an_ideal_solar_cell_0.5_μm_thick_by_direct_absorption_percent": 29.8}, "ground_state": {"method": "r²SCAN+rVV10", "program": "dft", "energy_above_hull_meV_per_atom": 68, "magnetic_order": "ferromagnetic", "kind_of_order_is_decided_in_this_method": false}, "notes_on_the_results": {"notes": ["Every transition is moved up by 0.36 eV, which makes the least direct gap 1.10 eV, as in HSE06. That is also its band gap.", "The transition across r²SCAN+rVV10's least direct gap, at the zone-boundary point k = (0.5, 0.5, −0.5), is forbidden or nearly so: its Kane energy 2|p|²/m is under 0.01 eV. No transition at that point up to 3.0 eV higher has a mean Kane energy of 1 eV.", "Some polarisation reaches 1 per μm at 1.11 eV, and each has done so by 2.21 eV. But they don't all reach it at once until 4.58 eV.", "Up to 8 eV, the mean ε₂, smoothed by 0.1 eV, has peaks of 1.6 at 1.3 eV, 4.1 at 1.8 eV, 2.3 at 2.5 eV and 4.4 at 6.3 eV.", "Light of 589 nm lies above the direct gap, so the index there is the real part of a complex one, which we haven't tested and which can change fast with the wavelength. The mean index rises by 0.8422 from 656 to 486 nm, for an Abbe number of 1.0, which doesn't count, since the crystal absorbs at or near those wavelengths.", "Sunlight (AM1.5G) offers 44.3 mA/cm² above the band gap of 1.10 eV, of which a film 500 nm thick on a mirror, with no reflection at its front, absorbs 40.3. With only the radiative loss of a perfect absorber with that gap, a film's efficiency would be 29.8%.", "The remaining notes are on the crystal's structure and ground state.", "The ground state's moments on protactinium are the spins alone, without the orbital moments that spin–orbit coupling brings. The real moments on protactinium, and their order, may be quite different, or they may vanish.", "The magnetic order is undecided, since the lowest states are too close to rank with confidence."]}, "run_times": {"this_property": ["HSE06 single point with band energies, 2 runs (6 atoms, 48 k-points, bands at 5 k-points, spin-polarised): 2.5 to 2.8 min each on 16 vCPUs (Intel Xeon).", "PBEsol+U single point, 2 runs (6 atoms, 16 k-points, spin-polarised): 11 to 17 s each on 4 vCPUs (Intel Xeon).", "PBEsol+U search for the lowest filling of the orbitals (6 atoms, 16 k-points, spin-polarised, light settings): 26 s on 4 vCPUs (Intel Xeon).", "r²SCAN+rVV10 single point with independent-particle optics, 2 runs (6 atoms, 240 k-points, spin-polarised): 34 s (1 k-point for the optics, 23 empty bands) and 3.1 min (46 empty bands, k·p interpolation between the k-points) on 16 vCPUs (Intel Xeon).", "Together these used 2.5 vCPU-hours."]}}